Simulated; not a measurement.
{"formula": "ScHf2Ti3", "space_group": "P-62m", "property": "electric field gradients and quadrupole couplings", "method": {"name": "r²SCAN", "program": "dft", "known_error": "In our tests on 74 crystals, none a known magnet or with a U, 83 quadrupole couplings lay typically 10% from the measured ones, but small ones can be far off, and in four salts with nearly degenerate d orbitals Fe's Mössbauer splittings were mostly 1.6 to 3 times too large."}, "notes": ["The gradients are for atoms at rest. Vzz is the tensor's principal value of largest size. A coupling is the size of eQVzz/h, for the isotope's tabulated quadrupole moment Q (Stone, IAEA, INDC(NDS)-0833, 2021).", "Spin–orbit coupling is left out, which can move the gradients at and beside Hf. In our tests it moved some heavy elements' by next to nothing, and Bi's in Bi₂Se₃ by over half."], "caution": "Some of these results are doubtful; see the notes after them.", "values": {"sites": {"Sc": {"Vzz_1e21_V_per_m2": 2.1, "asymmetry": 0.03, "Vzz_axis": "along c", "isotope": "45Sc", "quadrupole_coupling_size_MHz": 11.1, "highest_NQR_line_MHz": 2.39}, "Hf": {"Vzz_1e21_V_per_m2": 6.31, "asymmetry": 0.05, "isotope": "177Hf", "quadrupole_coupling_size_MHz": 514, "highest_NQR_line_MHz": 110}, "Ti": {"Vzz_1e21_V_per_m2": 2.5, "asymmetry": 0.13, "isotope": "49Ti", "quadrupole_coupling_size_MHz": 15.0, "highest_NQR_line_MHz": 3.2}}}, "structure": {"cell": {"a": 5.372, "c": 4.817}, "sites": [["Sc", "1a", 0, 0, 0], ["Hf", "2c", "1/3", "2/3", 0], ["Ti", "3g", 0.3402, 0, 0.5]], "relaxed_in": "r²SCAN", "starting_structure": "a calculated one from the Open Quantum Materials Database"}, "ground_state": {"method": "r²SCAN", "program": "dft", "energy_above_hull_meV_per_atom": 84, "magnetic_order": "ferrimagnetic", "kind_of_order_is_decided_in_this_method": false}, "notes_on_the_results": {"notes": ["At Hf and Ti, a coarser mesh of k-points may change the gradient by up to a quarter, or by 0.04 × 10²¹ V/m² where it is small.", "The gradients are those of the magnetic state, whose order, uneven filling of the orbitals or slight distortion can give a site a gradient or an asymmetry that the structure's symmetry forbids. Where it makes a site's atoms differ, the largest is given. Vzz runs from +2.42 to +2.50 at Ti. An NQR line leaves out the hyperfine field of that order, which would split it.", "The remaining notes are on the crystal's structure and ground state.", "The magnetic order is undecided, since the lowest states are too close to rank with confidence. DFT often gives a metal weak moments that the real one lacks, so this one's may not be real."]}, "run_times": {"this_property": ["r²SCAN single point with electric field gradients, 2 runs (6 atoms, spin-polarised): 84 s (1,872 k-points) and 3.4 min (3,825 k-points) on 16 vCPUs (AMD EPYC)."]}}